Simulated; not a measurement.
{"property": "adsorption energy", "adsorbate": "SiH2(NEt2)2", "adsorbate_name": "bis(diethylamino)silane", "adsorbate_formula": "C8H22N2Si", "surface": "bare TiN(100)", "series": ["Adsorption of the disubstituted silanes, SiH2X2, on bare TiN(100), changing the group X", "Adsorption of SiH2(NEt2)2 on the metals, nitrides and oxides that meet in selective deposition, changing the surface"], "definition": "The energy of the slab with one adsorbate, less those of the relaxed clean slab and the free adsorbate, so that a negative one means binding. It has no zero-point, thermal or spin–orbit term.", "method": "Plane-wave PAW DFT, with a dipole correction and Gaussian smearing of 0.2 eV, extrapolated to none. r²SCAN+rVV10 relaxed the slabs at a cutoff of 570 eV with a shifted 2×2 mesh, and their energies are single points with a shifted 3×3 mesh. rev-vdW-DF2 and vdW-DF2 each relaxed the lowest structure and its references again, with no search of its own (so a looser form may be lower in it) and with the slab scaled to its own lattice, at 510 eV (570 for vdW-DF2). The free adsorbate is in a box, at Γ with 0.01 eV of smearing, relaxed from a conformer that the learned potential OrbMol chose. The DFT code's cutoffs are the middle of a smooth edge, and its single points have its search for lower electronic states. The slab's runs have no spin.", "slab": "The slab was cut from the bulk crystal, with 4 atomic layers. The lowest 2 are held at the bulk's places. Its pattern was then repeated in a wider cell. Its cell has 80 Ti and 80 N, and one adsorbate on one side, which is 0.56 per nm².", "search": "The learned potential PET-MAD with D3 and another learned potential proposed poses from 240 starts and 48 further moves. DFT took a few steps in 5 trials, and went on to relax 3. The search was for the whole molecule, and didn't look for its reactions, whose products may lie much lower. Starts were put in contact, so a barrier may lie between the gas and a structure here.", "known_errors": "Against 5 measured energies of small molecules on RuO₂, IrO₂ and TiN, r²SCAN+rVV10 failed our check. It missed them by 0.47 eV on average (41% of their mean), mostly binding too strongly. The other methods' errors in the energies were 31% in rev-vdW-DF2, 17% in vdW-DF2 and 36% in RPBE. None of those adsorbates had Si. Against the RPA on its own structures, on Cu, Ru, Mo and TiN, r²SCAN+rVV10 bound molecules more strongly by 0.42 eV on average (44%, in 38 cases), and atoms and radicals by 0.45 eV (12%, in 17). rev-vdW-DF2 did so by 21% and 13%. In 70 random cases, two searches that were at least as thorough as this one differed by over 0.05 eV in five (by up to 1.2 eV, or about 50%), and in a sixth only one of them found a minimum with the molecule whole. So a lower structure is missed in a few per cent or more. In 25 cases, 1.3 to 2 times the area moved the energy by 0.02 eV on average (1%), and 0.19 at most. On ten metallic faces two more held layers moved CO's and O's energies by 0.06 eV on average (2%), and by 0.13 at most. ", "adsorption_energy_eV": {"r²SCAN+rVV10": -2.63, "rev-vdW-DF2": -2.24, "vdW-DF2": -1.4}, "agreement": "The 3 functionals agree on the sign. They span 1.23 eV, or 47% of r²SCAN+rVV10's value.", "log10_of_the_desorption_rate_per_s": {"about": "Only an estimate, which takes the binding energy for the barrier. Its prefactor of 1e16 per second is assumed, and could be off by two or three powers of ten. Each 0.1 eV of error in the energy is about another, and r²SCAN+rVV10 mostly binds too strongly, so the true rate is probably higher, and may lie outside the range. A reaction may come first.", "150 °C": {"r²SCAN+rVV10": -15, "range_over_the_functionals": [-15, -1]}, "300 °C": {"r²SCAN+rVV10": -7, "range_over_the_functionals": [-7, 4]}}, "in_r²SCAN+rVV10": {"geometry": {"about": "A bond here is a distance within 0.4 Å of the sum of two covalent radii, or 0.3 Å with H.", "binding": "Its Si is bonded to 1 N of the surface; 2 of its H are each bonded to 1 Ti of the surface; 2 of its N are each bonded to 1 Ti of the surface.", "bonds_to_the_surface": {"adsorbate Si (which had bonds to 2 H and 2 N) to surface N (which had bonds to 5 Ti)": {"ang": [1.76], "bond_index_ICOBI": [0.72]}, "adsorbate H (which had bonds to 1 Si) to surface Ti (which had 5 N among its neighbours)": {"ang": [2.0, 2.04], "bond_index_ICOBI": [0.17, 0.16]}, "adsorbate N (which had bonds to 2 C and 1 Si) to surface Ti (which had 5 N among its neighbours)": {"ang": [2.48, 2.48], "bond_index_ICOBI": [0.23, 0.23]}}, "height_of_its_lowest_Si_over_the_outermost_N_and_Ti_ang": 1.83, "its_most_changed_bonds_free_and_adsorbed_ang": {"Si–H": [[1.489, 1.6], [1.491, 1.597]], "Si–N": [[1.711, 1.82], [1.713, 1.82]], "C–N": [[1.455, 1.484], [1.457, 1.484], [1.455, 1.476], [1.458, 1.476]]}, "largest_move_in_the_slab_but_for_H_ang": {"Ti": 0.14}, "shortest_distance_to_its_periodic_images_ang": 5.27}, "parts_of_the_energy_eV": {"straining_the_slab": 0.39, "straining_the_adsorbate": 2.12, "between_its_periodic_images_without_the_slab": 0.0, "joining_the_two_in_those_shapes": -5.14}, "rVV10's_term_within_the_whole_eV": -0.99, "bader_charges_e": {"net_on_the_adsorbate's_atoms": 0.08, "at_its_closest_bonds_before_and_after": {"adsorbate Si (which had bonds to 2 H and 2 N)": [3.02, 3.04], "surface N (which had bonds to 5 Ti)": [-1.78, -2.07], "adsorbate H (which had bonds to 1 Si)": [-0.72, -0.7], "adsorbate N (which had bonds to 2 C and 1 Si)": [-1.55, -1.46]}}, "dipole_of_the_free_adsorbate_debye": 1.08, "work_function_clean_and_covered_eV": [2.79, 2.46], "d_band_centre_of_the_clean_site_from_the_fermi_level_eV": {"Ti": 0.83}, "other_relaxed_structures": [{"binding": "Its Si is bonded to 1 N of the surface; 2 of its H are each bonded to 1 Ti of the surface; 2 of its N are each bonded to 1 Ti of the surface.", "closest_bonds": ["adsorbate Si (which had bonds to 2 H and 2 N) to surface N (which had bonds to 5 Ti), 1.75 Å", "adsorbate H (which had bonds to 1 Si) to surface Ti (which had 5 N among its neighbours), 1.99 Å"], "energy_from_the_same_zero_eV": -2.58}], "structure": {"about": "In Å, from the slab's nearest atom, with z along the outward normal.", "cell_ang": [[13.359, 0.0, 0.0], [0.0, 13.359, 0.0], [0.0, 0.0, 30.0]], "adsorbate": ["Si -0.01 0.00 1.76", "H 1.51 -0.50 1.86", "H -1.52 0.51 1.81", "C 0.57 -2.39 4.47", "C 0.36 -2.56 2.98", "N -0.59 -1.61 2.36", "C -1.91 -1.66 3.04", "C -2.51 -3.05 3.15", "H 0.90 -1.37 4.70", "H -0.33 -2.59 5.05", "H 1.35 -3.07 4.82", "H 1.31 -2.45 2.46", "H 0.02 -3.58 2.77", "H -1.83 -1.22 4.04", "H -2.58 -1.03 2.47", "H -2.01 -3.68 3.89", "H -2.45 -3.59 2.20", "H -3.56 -2.97 3.44", "C 1.89 1.55 4.47", "C 1.83 1.83 2.98", "N 0.50 1.64 2.36", "C -0.53 2.47 3.04", "C -0.18 3.95 3.16", "H 1.55 0.54 4.69", "H 1.29 2.25 5.06", "H 2.92 1.64 4.82", "H 2.16 2.86 2.78", "H 2.53 1.18 2.46", "H -1.45 2.38 2.47", "H -0.73 2.07 4.04", "H 0.20 4.34 2.21", "H -1.06 4.51 3.45", "H 0.60 4.14 3.90"], "nearest_atoms_of_the_slab": ["N 0.00 0.00 0.00", "Ti -2.09 0.70 -0.10", "Ti 2.09 -0.69 -0.09", "Ti 0.70 2.12 -0.07", "N 2.69 1.35 -0.02", "Ti -0.71 -2.11 -0.07", "N -1.34 -4.03 0.02", "N 1.34 -2.69 -0.02", "N 1.35 4.03 0.02", "N -1.35 2.69 -0.02", "N -2.69 -1.35 -0.02", "Ti -3.36 -3.35 -0.15", "Ti -0.69 4.70 -0.15", "N -4.02 1.34 0.03", "Ti 0.69 -4.69 -0.15", "Ti 3.36 3.35 -0.15", "N -4.02 -5.35 0.01", "N 0.00 6.68 0.00", "N 4.02 -1.34 0.03", "Ti -3.35 3.36 -0.15", "Ti -4.69 -0.68 -0.15", "Ti -2.00 -6.00 -0.15", "Ti 2.00 6.00 -0.15", "Ti 4.69 0.68 -0.15", "Ti 3.35 -3.35 -0.15", "N -5.35 -2.67 0.01", "N -2.68 5.35 0.01", "Ti 0.00 0.00 -2.13"]}}, "as_the_other_functionals_relaxed_it": {"rev-vdW-DF2": {"lattice_longer_by_percent": 0.1, "bond_from_its_Si_to_N_ang": 1.77}, "vdW-DF2": {"lattice_longer_by_percent": 2.5, "bond_from_its_Si_to_N_ang": 1.79}}, "orbital_levels_from_the_vacuum_eV": {"about": "An empty level within 1.2 eV of the vacuum is left out.", "r²SCAN+rVV10": {"free_adsorbate": {"highest_filled": -4.99}}}, "runs_below": "They are those on the slab with its adsorbate, and any that ran out of memory. The references' had like inputs, and are left out with their warnings. The first steps were stopped after six on purpose, which the DFT code can call a failure.", "run_times": ["relaxations with a learned potential, and not DFT (193 atoms): 66 s on one shared H100.", "search for poses with the learned potential PET-MAD-S 1.6.0 and D3 (193 atoms): 3,328 s on 16 vCPUs (AMD EPYC).", "r²SCAN+rVV10 first steps from several poses in the DFT code, 2 runs (193 atoms): 512 to 2,154 s each on 16 vCPUs (AMD EPYC).", "r²SCAN+rVV10 relaxation, 2 runs (193 atoms): 187 to 200 s each on 16 vCPUs (AMD EPYC).", "r²SCAN+rVV10 single point, 3 runs (193 atoms): 282 to 546 s each on 32 vCPUs (AMD EPYC, Intel Xeon).", "rev-vdW-DF2 relaxation (193 atoms): 359 s on 16 vCPUs (AMD EPYC).", "rev-vdW-DF2 single point (193 atoms): 134 s on 32 vCPUs (AMD EPYC).", "vdW-DF2 relaxation (193 atoms): 492 s on 16 vCPUs (AMD EPYC).", "vdW-DF2 single point (193 atoms): 173 s on 32 vCPUs (AMD EPYC)."]}